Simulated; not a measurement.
{"formula": "Fe3Al3Si2", "space_group": "P-1", "property": "altermagnetism and spin splitting", "method": {"name": "r²SCAN", "program": "dft", "known_error": "Its classing of a given order agreed with a second analysis for all 137 antiferromagnets in our tests, so it is as sure as the calculated order and structure."}, "notes": ["In the calculated order, spins are parallel out to 2.60 Å, and opposed in all of the Fe1–Fe3 pairs at 3.84 Å and in none of the Fe3–Fe3 pairs at 3.94 Å. An element's sites are numbered as they come in the structure. The real crystal's pattern can be another.", "The remaining notes are on the crystal's structure and ground state.", "r²SCAN puts the magnetic metals Cr, Fe and Co too low in energy beside many of their compounds, so one that has been made can seem unstable, most of all where that element is among its competing phases.", "r²SCAN can give a metal moments that are too large, or that the real one lacks, and can choose the wrong order."], "structure": {"cell": {"a": 4.656, "b": 6.196, "c": 7.367, "alpha": 103.99, "beta": 99.92, "gamma": 97.73}, "sites": [["Fe", "2i", 0.0701, 0.3286, 0.4204], ["Fe", "2i", 0.1384, 0.3382, 0.0468], ["Fe", "2i", 0.2745, 0.9917, 0.2325], ["Al", "2i", 0.2183, 0.9564, 0.891], ["Al", "2i", 0.2813, 0.0531, 0.5704], ["Al", "2i", 0.4572, 0.6165, 0.6712], ["Si", "2i", 0.0465, 0.6459, 0.2747], ["Si", "2i", 0.4138, 0.6735, 0.0653]], "relaxed_in": "r²SCAN", "starting_structure": "a calculated one from the Alexandria database"}, "values": {"is_altermagnet": false, "largest_spin_moment_within_a_sphere_μB": 1.63}, "ground_state": {"method": "r²SCAN", "program": "dft", "energy_above_hull_meV_per_atom": 95, "magnetic_order": "antiferromagnetic"}, "notes_on_the_results": {"notes": ["It isn't an altermagnet, since a translation takes one spin's atoms to the other's, which makes the two spins' bands the same at every k-point. None of the orders that were searched is one."]}}